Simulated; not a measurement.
{"material": "amorphous Al₀.₅Sc₀.₅O₁.₀₉N₀.₂₇ on GaN", "family": "amorphous insulators on GaN and silicon carbide", "design": {"channel": "GaN", "host": "Al", "guest": "Sc", "share": 0.5, "nitrogen": 0.2}, "what": "one periodic stack of amorphous Al₀.₅Sc₀.₅O₁.₀₉N₀.₂₇ and GaN(0001), with two interfaces", "formula": "Al26Ga120Sc26H18N136O63", "method": "Quenched from the melt with the learned potential PET-MAD, and partly relaxed in r²SCAN with the channel's inner planes held. The barriers use this stack's line-up, HSE06 edges for the channel, and dielectric-dependent PBE0 edges for the vibrating glass. The channel is two mirrored halves, whose backs are capped with hydrogen and face each other across a gap.", "check_against_measurements": {"summary": "Barriers for holes were compared with 18 photoemission values from three groups, mostly of simple oxides on GaN. A change of insulator within one group's values was 0.63 eV off, against 1.03 eV for predicting no change, but among the metal oxides alone it was hardly better than predicting no change. Barriers for electrons failed the same check (1.6 eV off, no better than no change), and oxynitrides, the interface's own dipole and the other properties are unchecked.", "properties": {"barrier for holes": {"bar": "missed, with an error in a change of 0.63 eV, where 0.5 was allowed and predicting no change gives 1.03", "least_change_taken_as_resolved": "0.65 eV"}}, "failed": {"barrier for electrons": "an error in a change of 1.63 eV, against a bar of 0.50 and 1.60 for predicting no change"}}, "known_limit": "Against 12 measured cases on GaN and SiC, ten of this method's conduction edges were within about 0.8 eV, as often high as low. MgO's was about 3 eV too low, and that of an oxide of Al and Ti 1.5 eV too high. So a change in the barrier for electrons between insulators was no better than predicting none.", "caveats": ["By our own rule, a cell is partly crystallised if its cations' strongest Bragg peak is over half a perfect crystal's. Glassy ones have 0.15 to 0.4 of it, and some lie between.", "The hybrid's gaps of these glasses can miss those of real films by about 2 eV either way. Silica's is 9.9 eV against a measured 8.9 (Afanas'ev and Stesmans, 2000), and MgO's barriers on GaN are 2.3 eV for holes and 0.1 for electrons, against a measured 1.2 and 2.8 (Supardan and colleagues, 2019)."], "against_photoemission": "This very pair wasn't compared. In the check's Al₂O₃ on GaN, the insulator's conduction edge over the channel's valence edge is 0.13 eV above the median of 3 series of measurements (whose values span 0.8 eV), and the barrier for holes is within 0.1 eV of the median of 2 series of measurements (whose values span 0.8 eV). In the check's Al₀.₆₄Ti₀.₃₆O₁.₆₈ on GaN, the insulator's conduction edge over the channel's valence edge is 1.55 eV above one group's measured value, and the barrier for holes is 0.66 eV above one group's measured value. Nitrogen moves the valence edge, and this design may miss by another amount.", "quench_ps": 13.8, "partly_crystallised": false, "strongest_bragg_peak_of_the_cations": 0.263, "barriers_ev": {"electrons": 1.989, "holes": -0.103}, "r2scan_gap_at_one_k_point_ev": 0.834, "largest_force_left_ev_angstrom": 0.047, "structure_from_learned_potential": {"lattice_angstrom": [[9.567, 5.524, 0.0], [-9.567, 5.524, 0.0], [0.0, 0.0, 46.352]], "sites_fractional": [["Ga", 0.0019, 0.5046, 0.6051], ["Ga", 0.1636, 0.8372, 0.6045], ["Ga", 0.0041, 0.0065, 0.6034], ["Ga", 0.1724, 0.3414, 0.604], ["Ga", 0.3296, 0.6766, 0.6103], ["Ga", 0.3378, 0.1778, 0.6032], ["Ga", 0.5042, 0.509, 0.6028], ["Ga", 0.6703, 0.8374, 0.6055], ["Ga", 0.4977, 0.0062, 0.6069], ["Ga", 0.6717, 0.3385, 0.6052], ["Ga", 0.8372, 0.669, 0.6016], ["Ga", 0.8374, 0.1736, 0.6046], ["N", 0.1677, 0.6732, 0.5912], ["N", 0.3316, 0.0052, 0.592], ["N", 0.1704, 0.1743, 0.5904], ["N", 0.337, 0.5128, 0.5922], ["N", 0.501, 0.8387, 0.5944], ["N", 0.5065, 0.3418, 0.5908], ["N", 0.6696, 0.6732, 0.5902], ["N", 0.8347, 0.0049, 0.5915], ["N", 0.6671, 0.1683, 0.5918], ["N", 0.836, 0.5013, 0.5898], ["N", 0.0012, 0.8391, 0.5901], ["N", 0.0041, 0.3381, 0.5911], ["Ga", 0.1673, 0.6671, 0.5495], ["Ga", 0.3332, 0.0002, 0.5494], ["Ga", 0.1671, 0.1678, 0.5486], ["Ga", 0.3335, 0.5027, 0.5497], ["Ga", 0.4992, 0.8333, 0.5508], ["Ga", 0.5017, 0.3346, 0.5488], ["Ga", 0.6669, 0.6677, 0.5485], ["Ga", 0.833, 0.0004, 0.5492], ["Ga", 0.6665, 0.1665, 0.5495], ["Ga", 0.8338, 0.4993, 0.5485], ["Ga", 0.0008, 0.8341, 0.5484], ["Ga", 0.0004, 0.334, 0.549], ["N", 0.0, 0.5, 0.5355], ["N", 0.1667, 0.8333, 0.5355], ["N", 0.0, 0.0, 0.5355], ["N", 0.1667, 0.3333, 0.5355], ["N", 0.3333, 0.6667, 0.5355], ["N", 0.3333, 0.1667, 0.5355], ["N", 0.5, 0.5, 0.5355], ["N", 0.6667, 0.8333, 0.5355], ["N", 0.5, 0.0, 0.5355], ["N", 0.6667, 0.3333, 0.5355], ["N", 0.8333, 0.6667, 0.5355], ["N", 0.8333, 0.1667, 0.5355], ["Ga", 0.0, 0.5, 0.4932], ["Ga", 0.1667, 0.8333, 0.4932], ["Ga", 0.0, 0.0, 0.4932], ["Ga", 0.1667, 0.3333, 0.4932], ["Ga", 0.3333, 0.6667, 0.4932], ["Ga", 0.3333, 0.1667, 0.4932], ["Ga", 0.5, 0.5, 0.4932], ["Ga", 0.6667, 0.8333, 0.4932], ["Ga", 0.5, 0.0, 0.4932], ["Ga", 0.6667, 0.3333, 0.4932], ["Ga", 0.8333, 0.6667, 0.4932], ["Ga", 0.8333, 0.1667, 0.4932], ["N", 0.1667, 0.6667, 0.4794], ["N", 0.3333, 1.0, 0.4794], ["N", 0.1667, 0.1667, 0.4794], ["N", 0.3333, 0.5, 0.4794], ["N", 0.5, 0.8333, 0.4794], ["N", 0.5, 0.3333, 0.4794], ["N", 0.6667, 0.6667, 0.4794], ["N", 0.8333, 1.0, 0.4794], ["N", 0.6667, 0.1667, 0.4794], ["N", 0.8333, 0.5, 0.4794], ["N", 0.0, 0.8333, 0.4794], ["N", 1.0, 0.3333, 0.4794], ["Ga", 0.1667, 0.6667, 0.4372], ["Ga", 0.3333, 1.0, 0.4372], ["Ga", 0.1667, 0.1667, 0.4372], ["Ga", 0.3333, 0.5, 0.4372], ["Ga", 0.5, 0.8333, 0.4372], ["Ga", 0.5, 0.3333, 0.4372], ["Ga", 0.6667, 0.6667, 0.4372], ["Ga", 0.8333, 1.0, 0.4372], ["Ga", 0.6667, 0.1667, 0.4372], ["Ga", 0.8333, 0.5, 0.4372], ["Ga", 0.0, 0.8333, 0.4372], ["Ga", 1.0, 0.3333, 0.4372], ["N", 0.0, 0.5, 0.4234], ["N", 0.1667, 0.8333, 0.4234], ["N", 0.0, 0.0, 0.4234], ["N", 0.1667, 0.3333, 0.4234], ["N", 0.3333, 0.6667, 0.4234], ["N", 0.3333, 0.1667, 0.4234], ["N", 0.5, 0.5, 0.4234], ["N", 0.6667, 0.8333, 0.4234], ["N", 0.5, 0.0, 0.4234], ["N", 0.6667, 0.3333, 0.4234], ["N", 0.8333, 0.6667, 0.4234], ["N", 0.8333, 0.1667, 0.4234], ["Ga", 0.0, 0.5, 0.3812], ["Ga", 0.1667, 0.8333, 0.3812], ["Ga", 0.0, 0.0, 0.3812], ["Ga", 0.1667, 0.3333, 0.3812], ["Ga", 0.3333, 0.6667, 0.3812], ["Ga", 0.3333, 0.1667, 0.3812], ["Ga", 0.5, 0.5, 0.3812], ["Ga", 0.6667, 0.8333, 0.3812], ["Ga", 0.5, 0.0, 0.3812], ["Ga", 0.6667, 0.3333, 0.3812], ["Ga", 0.8333, 0.6667, 0.3812], ["Ga", 0.8333, 0.1667, 0.3812], ["N", 0.1667, 0.6667, 0.3674], ["N", 0.3333, 1.0, 0.3674], ["N", 0.1667, 0.1667, 0.3674], ["N", 0.3333, 0.5, 0.3674], ["N", 0.5, 0.8333, 0.3674], ["N", 0.5, 0.3333, 0.3674], ["N", 0.6667, 0.6667, 0.3674], ["N", 0.8333, 1.0, 0.3674], ["N", 0.6667, 0.1667, 0.3674], ["N", 0.8333, 0.5, 0.3674], ["N", 0.0, 0.8333, 0.3674], ["N", 1.0, 0.3333, 0.3674], ["H", 0.3333, 1.0, 0.3454], ["H", 0.1667, 0.1667, 0.3454], ["H", 0.3333, 0.5, 0.3454], ["H", 0.5, 0.8333, 0.3454], ["H", 0.6667, 0.6667, 0.3454], ["H", 0.6667, 0.1667, 0.3454], ["H", 0.8333, 0.5, 0.3454], ["H", 0.0, 0.8333, 0.3454], ["H", 1.0, 0.3333, 0.3454], ["Ga", 0.0064, 0.4994, 0.0008], ["Ga", 0.1718, 0.8343, 0.0013], ["Ga", 0.012, 0.0012, 0.9996], ["Ga", 0.1727, 0.3306, 0.9997], ["Ga", 0.338, 0.6623, 0.0013], ["Ga", 0.3433, 0.1671, 0.0005], ["Ga", 0.5032, 0.4992, 0.0011], ["Ga", 0.6766, 0.8352, 0.9982], ["Ga", 0.5043, 0.9952, 0.0013], ["Ga", 0.6758, 0.3318, 0.0013], ["Ga", 0.8385, 0.665, 0.0003], ["Ga", 0.8417, 0.1671, 0.9993], ["N", 0.172, 0.6666, 0.0136], ["N", 0.3395, 0.9991, 0.0146], ["N", 0.1794, 0.1707, 0.0147], ["N", 0.3355, 0.4956, 0.0147], ["N", 0.5067, 0.8302, 0.0135], ["N", 0.5091, 0.3338, 0.0134], ["N", 0.6717, 0.6671, 0.0132], ["N", 0.8417, 0.0015, 0.0128], ["N", 0.6733, 0.1628, 0.0139], ["N", 0.8388, 0.4986, 0.0144], ["N", 0.003, 0.831, 0.0144], ["N", 0.0068, 0.3328, 0.0136], ["Ga", 0.1671, 0.6666, 0.0562], ["Ga", 0.334, 0.0002, 0.0565], ["Ga", 0.1682, 0.1675, 0.0563], ["Ga", 0.333, 0.4987, 0.0565], ["Ga", 0.5014, 0.8329, 0.0559], ["Ga", 0.5009, 0.3332, 0.0561], ["Ga", 0.6675, 0.6673, 0.0558], ["Ga", 0.8344, 0.0002, 0.0554], ["Ga", 0.6679, 0.1661, 0.0562], ["Ga", 0.834, 0.5002, 0.0564], ["Ga", 0.0, 0.8333, 0.0562], ["Ga", 0.001, 0.333, 0.056], ["N", 0.0, 0.5, 0.0698], ["N", 0.1667, 0.8333, 0.0698], ["N", 0.0, 0.0, 0.0698], ["N", 0.1667, 0.3333, 0.0698], ["N", 0.3333, 0.6667, 0.0698], ["N", 0.3333, 0.1667, 0.0698], ["N", 0.5, 0.5, 0.0698], ["N", 0.6667, 0.8333, 0.0698], ["N", 0.5, 0.0, 0.0698], ["N", 0.6667, 0.3333, 0.0698], ["N", 0.8333, 0.6667, 0.0698], ["N", 0.8333, 0.1667, 0.0698], ["Ga", 0.0, 0.5, 0.1121], ["Ga", 0.1667, 0.8333, 0.1121], ["Ga", 0.0, 0.0, 0.1121], ["Ga", 0.1667, 0.3333, 0.1121], ["Ga", 0.3333, 0.6667, 0.1121], ["Ga", 0.3333, 0.1667, 0.1121], ["Ga", 0.5, 0.5, 0.1121], ["Ga", 0.6667, 0.8333, 0.1121], ["Ga", 0.5, 0.0, 0.1121], ["Ga", 0.6667, 0.3333, 0.1121], ["Ga", 0.8333, 0.6667, 0.1121], ["Ga", 0.8333, 0.1667, 0.1121], ["N", 0.1667, 0.6667, 0.1259], ["N", 0.3333, 1.0, 0.1259], ["N", 0.1667, 0.1667, 0.1259], ["N", 0.3333, 0.5, 0.1259], ["N", 0.5, 0.8333, 0.1259], ["N", 0.5, 0.3333, 0.1259], ["N", 0.6667, 0.6667, 0.1259], ["N", 0.8333, 1.0, 0.1259], ["N", 0.6667, 0.1667, 0.1259], ["N", 0.8333, 0.5, 0.1259], ["N", 0.0, 0.8333, 0.1259], ["N", 1.0, 0.3333, 0.1259], ["Ga", 0.1667, 0.6667, 0.1681], ["Ga", 0.3333, 1.0, 0.1681], ["Ga", 0.1667, 0.1667, 0.1681], ["Ga", 0.3333, 0.5, 0.1681], ["Ga", 0.5, 0.8333, 0.1681], ["Ga", 0.5, 0.3333, 0.1681], ["Ga", 0.6667, 0.6667, 0.1681], ["Ga", 0.8333, 1.0, 0.1681], ["Ga", 0.6667, 0.1667, 0.1681], ["Ga", 0.8333, 0.5, 0.1681], ["Ga", 0.0, 0.8333, 0.1681], ["Ga", 1.0, 0.3333, 0.1681], ["N", 0.0, 0.5, 0.1819], ["N", 0.1667, 0.8333, 0.1819], ["N", 0.0, 0.0, 0.1819], ["N", 0.1667, 0.3333, 0.1819], ["N", 0.3333, 0.6667, 0.1819], ["N", 0.3333, 0.1667, 0.1819], ["N", 0.5, 0.5, 0.1819], ["N", 0.6667, 0.8333, 0.1819], ["N", 0.5, 0.0, 0.1819], ["N", 0.6667, 0.3333, 0.1819], ["N", 0.8333, 0.6667, 0.1819], ["N", 0.8333, 0.1667, 0.1819], ["Ga", 0.0, 0.5, 0.2241], ["Ga", 0.1667, 0.8333, 0.2241], ["Ga", 0.0, 0.0, 0.2241], ["Ga", 0.1667, 0.3333, 0.2241], ["Ga", 0.3333, 0.6667, 0.2241], ["Ga", 0.3333, 0.1667, 0.2241], ["Ga", 0.5, 0.5, 0.2241], ["Ga", 0.6667, 0.8333, 0.2241], ["Ga", 0.5, 0.0, 0.2241], ["Ga", 0.6667, 0.3333, 0.2241], ["Ga", 0.8333, 0.6667, 0.2241], ["Ga", 0.8333, 0.1667, 0.2241], ["N", 0.1667, 0.6667, 0.2379], ["N", 0.3333, 1.0, 0.2379], ["N", 0.1667, 0.1667, 0.2379], ["N", 0.3333, 0.5, 0.2379], ["N", 0.5, 0.8333, 0.2379], ["N", 0.5, 0.3333, 0.2379], ["N", 0.6667, 0.6667, 0.2379], ["N", 0.8333, 1.0, 0.2379], ["N", 0.6667, 0.1667, 0.2379], ["N", 0.8333, 0.5, 0.2379], ["N", 0.0, 0.8333, 0.2379], ["N", 1.0, 0.3333, 0.2379], ["H", 0.3333, 1.0, 0.2599], ["H", 0.1667, 0.1667, 0.2599], ["H", 0.3333, 0.5, 0.2599], ["H", 0.5, 0.8333, 0.2599], ["H", 0.6667, 0.6667, 0.2599], ["H", 0.6667, 0.1667, 0.2599], ["H", 0.8333, 0.5, 0.2599], ["H", 0.0, 0.8333, 0.2599], ["H", 1.0, 0.3333, 0.2599], ["O", 0.5119, 0.1888, 0.692], ["Sc", 0.665, 0.1693, 0.6704], ["Al", 0.681, 0.6596, 0.6566], ["O", 0.299, 0.704, 0.6484], ["Al", 0.1363, 0.6784, 0.6604], ["Al", 0.3348, 0.4922, 0.9448], ["O", 0.3719, 0.3795, 0.6955], ["N", 0.8784, 0.6092, 0.8511], ["O", 0.7135, 0.5928, 0.6897], ["Al", 0.7731, 0.9125, 0.9237], ["Sc", 0.1083, 0.0775, 0.88], ["O", 0.0995, 0.1587, 0.7941], ["O", 0.5843, 0.5452, 0.8554], ["O", 0.3571, 0.2176, 0.6431], ["O", 0.9892, 0.4935, 0.9607], ["O", 0.8951, 0.2759, 0.8251], ["O", 0.4264, 0.4133, 0.7951], ["Sc", 0.8437, 0.0076, 0.6665], ["O", 0.6784, 0.8407, 0.9582], ["Al", 0.571, 0.0227, 0.8876], ["Al", 0.0203, 0.1659, 0.9452], ["O", 0.3253, 0.1664, 0.8131], ["Sc", 0.1177, 0.9785, 0.8024], ["Al", 0.0748, 0.9289, 0.6664], ["O", 0.3685, 0.1459, 0.9597], ["O", 0.5241, 0.389, 0.7449], ["N", 0.0058, 0.5081, 0.6456], ["Sc", 0.7617, 0.8461, 0.7814], ["Sc", 0.8376, 0.0479, 0.8461], ["O", 0.7006, 0.4743, 0.8003], ["Sc", 0.2185, 0.3739, 0.726], ["O", 0.569, 0.6949, 0.7962], ["O", 0.4278, 0.1222, 0.7557], ["N", 0.056, 0.0378, 0.9612], ["Al", 0.524, 0.5543, 0.7712], ["N", 0.6515, 0.0449, 0.8515], ["Sc", 0.0298, 0.5222, 0.7253], ["O", 0.3456, 0.6425, 0.962], ["O", 0.8812, 0.202, 0.9575], ["O", 0.5822, 0.1624, 0.9102], ["Al", 0.3839, 0.101, 0.6654], ["O", 0.8533, 0.1781, 0.6451], ["Sc", 0.0401, 0.3606, 0.6662], ["Sc", 0.5486, 0.5497, 0.7165], ["Al", 0.1937, 0.0114, 0.9469], ["O", 0.3111, 0.2244, 0.8712], ["O", 0.2151, 0.0068, 0.9097], ["Al", 0.067, 0.3624, 0.8463], ["O", 0.5054, 0.995, 0.9606], ["O", 0.5112, 0.5207, 0.6442], ["N", 0.9079, 0.7962, 0.8003], ["O", 0.8073, 0.0175, 0.8045], ["O", 0.694, 0.3372, 0.6446], ["O", 0.4851, 0.4947, 0.9613], ["O", 0.8342, 0.6447, 0.9603], ["Sc", 0.5142, 0.286, 0.7835], ["Sc", 0.9418, 0.186, 0.7834], ["O", 0.0359, 0.1947, 0.86], ["Al", 0.2623, 0.2915, 0.8083], ["O", 0.2033, 0.7057, 0.7401], ["O", 0.9309, 0.8874, 0.6912], ["O", 0.1662, 0.8468, 0.9612], ["O", 0.2076, 0.1951, 0.7379], ["Al", 0.705, 0.2096, 0.8313], ["Al", 0.9947, 0.5818, 0.8749], ["O", 0.7001, 0.8228, 0.6455], ["N", 0.7128, 0.0419, 0.6942], ["O", 0.4114, 0.8283, 0.8077], ["Al", 0.9137, 0.785, 0.8413], ["Sc", 0.0158, 0.6737, 0.9401], ["N", 0.0601, 0.725, 0.9001], ["Sc", 0.4389, 0.9687, 0.7764], ["O", 0.9423, 0.064, 0.9131], ["Al", 0.296, 0.6219, 0.8851], ["O", 0.8202, 0.6489, 0.6408], ["Al", 0.6587, 0.9151, 0.7234], ["N", 0.3803, 0.5349, 0.9068], ["Al", 0.6791, 0.3366, 0.8939], ["Al", 0.3563, 0.3679, 0.6579], ["O", 0.0113, 0.6544, 0.6933], ["Al", 0.7017, 0.4906, 0.8396], ["Sc", 0.8748, 0.7155, 0.7192], ["O", 0.0145, 0.0123, 0.6428], ["O", 0.176, 0.336, 0.957], ["Sc", 0.4456, 0.4191, 0.8842], ["N", 0.8388, 0.0145, 0.7459], ["O", 0.7425, 0.7474, 0.9103], ["O", 0.5782, 0.1524, 0.8026], ["O", 0.8063, 0.856, 0.8548], ["N", 0.1157, 0.5158, 0.8687], ["O", 0.0144, 0.1893, 0.6957], ["N", 0.6231, 0.9085, 0.9055], ["Al", 0.5257, 0.1534, 0.9465], ["O", 0.943, 0.6151, 0.7553], ["O", 0.5688, 0.7438, 0.7072], ["Sc", 0.6641, 0.5899, 0.9367], ["O", 0.5967, 0.4221, 0.91], ["Sc", 0.8369, 0.5007, 0.6668], ["O", 0.2193, 0.889, 0.7846], ["O", 0.1695, 0.5002, 0.7005], ["O", 0.8633, 0.3556, 0.6965], ["O", 0.0437, 0.8762, 0.7409], ["Sc", 0.4156, 0.1469, 0.8494], ["Sc", 0.0304, 0.0367, 0.7249], ["N", 0.4352, 0.7135, 0.8562], ["O", 0.1336, 0.8298, 0.6455], ["Sc", 0.4785, 0.8201, 0.9383], ["O", 0.8469, 0.4025, 0.9092], ["N", 0.3884, 0.9633, 0.8681], ["O", 0.6833, 0.2984, 0.9609], ["N", 0.7119, 0.6617, 0.7519], ["O", 0.4835, 0.0415, 0.6458], ["O", 0.2006, 0.3575, 0.6444], ["O", 0.5134, 0.889, 0.7455], ["O", 0.2162, 0.4129, 0.8228], ["Sc", 0.6208, 0.7389, 0.875], ["Al", 0.819, 0.6254, 0.7798], ["Sc", 0.3911, 0.2099, 0.7226], ["Sc", 0.3753, 0.6989, 0.7255], ["Al", 0.4661, 0.8863, 0.843], ["Al", 0.2402, 0.8654, 0.8947], ["O", 0.3191, 0.766, 0.9097], ["O", 0.0826, 0.9474, 0.8466], ["Sc", 0.8672, 0.193, 0.7195], ["Sc", 0.3876, 0.6329, 0.8163], ["Al", 0.114, 0.7801, 0.7572], ["O", 0.2291, 0.0328, 0.6866], ["Al", 0.8524, 0.3425, 0.9444], ["N", 0.3846, 0.5435, 0.7454], ["N", 0.6378, 0.3078, 0.8546], ["O", 0.0099, 0.34, 0.7493]]}, "structure_after_r2scan": {"lattice_angstrom": [[9.567, 5.524, 0.0], [-9.567, 5.524, 0.0], [0.0, 0.0, 46.352]], "sites_fractional": [["Ga", 0.9989, 0.5017, 0.6056], ["Ga", 0.1602, 0.8343, 0.6052], ["Ga", 0.0019, 0.0042, 0.6041], ["Ga", 0.1694, 0.339, 0.6045], ["Ga", 0.3262, 0.6744, 0.6107], ["Ga", 0.3353, 0.1754, 0.6036], ["Ga", 0.501, 0.5064, 0.6032], ["Ga", 0.6682, 0.8347, 0.606], ["Ga", 0.495, 0.0041, 0.6071], ["Ga", 0.6694, 0.3362, 0.6054], ["Ga", 0.8338, 0.6662, 0.6022], ["Ga", 0.8345, 0.1705, 0.605], ["N", 0.1651, 0.6714, 0.5915], ["N", 0.3286, 0.0028, 0.5922], ["N", 0.168, 0.1723, 0.5907], ["N", 0.334, 0.5103, 0.5924], ["N", 0.4988, 0.8366, 0.5946], ["N", 0.504, 0.3397, 0.5909], ["N", 0.6666, 0.6705, 0.5903], ["N", 0.8327, 0.0023, 0.5917], ["N", 0.6649, 0.1661, 0.5918], ["N", 0.8336, 0.4994, 0.59], ["N", 0.9982, 0.8365, 0.5904], ["N", 0.0015, 0.3355, 0.5914], ["Ga", 0.1669, 0.667, 0.5498], ["Ga", 0.3326, 0.9998, 0.5496], ["Ga", 0.1668, 0.1676, 0.5489], ["Ga", 0.3331, 0.5025, 0.5499], ["Ga", 0.499, 0.8331, 0.551], ["Ga", 0.5015, 0.3345, 0.549], ["Ga", 0.6667, 0.6675, 0.5487], ["Ga", 0.8329, 0.0001, 0.5495], ["Ga", 0.6663, 0.1663, 0.5498], ["Ga", 0.8337, 0.4993, 0.5488], ["Ga", 0.0004, 0.8338, 0.5488], ["Ga", 0.0002, 0.3338, 0.5494], ["N", 0.0, 0.5, 0.5355], ["N", 0.1667, 0.8333, 0.5355], ["N", 0.0, 0.0, 0.5355], ["N", 0.1667, 0.3333, 0.5355], ["N", 0.3333, 0.6667, 0.5355], ["N", 0.3333, 0.1667, 0.5355], ["N", 0.5, 0.5, 0.5355], ["N", 0.6667, 0.8333, 0.5355], ["N", 0.5, 0.0, 0.5355], ["N", 0.6667, 0.3333, 0.5355], ["N", 0.8333, 0.6667, 0.5355], ["N", 0.8333, 0.1667, 0.5355], ["Ga", 0.0, 0.5, 0.4932], ["Ga", 0.1667, 0.8333, 0.4932], ["Ga", 0.0, 0.0, 0.4932], ["Ga", 0.1667, 0.3333, 0.4932], ["Ga", 0.3333, 0.6667, 0.4932], ["Ga", 0.3333, 0.1667, 0.4932], ["Ga", 0.5, 0.5, 0.4932], ["Ga", 0.6667, 0.8333, 0.4932], ["Ga", 0.5, 0.0, 0.4932], ["Ga", 0.6667, 0.3333, 0.4932], ["Ga", 0.8333, 0.6667, 0.4932], ["Ga", 0.8333, 0.1667, 0.4932], ["N", 0.1667, 0.6667, 0.4794], ["N", 0.3333, 1.0, 0.4794], ["N", 0.1667, 0.1667, 0.4794], ["N", 0.3333, 0.5, 0.4794], ["N", 0.5, 0.8333, 0.4794], ["N", 0.5, 0.3333, 0.4794], ["N", 0.6667, 0.6667, 0.4794], ["N", 0.8333, 1.0, 0.4794], ["N", 0.6667, 0.1667, 0.4794], ["N", 0.8333, 0.5, 0.4794], ["N", 0.0, 0.8333, 0.4794], ["N", 1.0, 0.3333, 0.4794], ["Ga", 0.1667, 0.6667, 0.4372], ["Ga", 0.3333, 1.0, 0.4372], ["Ga", 0.1667, 0.1667, 0.4372], ["Ga", 0.3333, 0.5, 0.4372], ["Ga", 0.5, 0.8333, 0.4372], ["Ga", 0.5, 0.3333, 0.4372], ["Ga", 0.6667, 0.6667, 0.4372], ["Ga", 0.8333, 1.0, 0.4372], ["Ga", 0.6667, 0.1667, 0.4372], ["Ga", 0.8333, 0.5, 0.4372], ["Ga", 0.0, 0.8333, 0.4372], ["Ga", 1.0, 0.3333, 0.4372], ["N", 0.0, 0.5, 0.4234], ["N", 0.1667, 0.8333, 0.4234], ["N", 0.0, 0.0, 0.4234], ["N", 0.1667, 0.3333, 0.4234], ["N", 0.3333, 0.6667, 0.4234], ["N", 0.3333, 0.1667, 0.4234], ["N", 0.5, 0.5, 0.4234], ["N", 0.6667, 0.8333, 0.4234], ["N", 0.5, 0.0, 0.4234], ["N", 0.6667, 0.3333, 0.4234], ["N", 0.8333, 0.6667, 0.4234], ["N", 0.8333, 0.1667, 0.4234], ["Ga", 0.0, 0.5, 0.3812], ["Ga", 0.1667, 0.8333, 0.3812], ["Ga", 0.0, 0.0, 0.3812], ["Ga", 0.1667, 0.3333, 0.3812], ["Ga", 0.3333, 0.6667, 0.3812], ["Ga", 0.3333, 0.1667, 0.3812], ["Ga", 0.5, 0.5, 0.3812], ["Ga", 0.6667, 0.8333, 0.3812], ["Ga", 0.5, 0.0, 0.3812], ["Ga", 0.6667, 0.3333, 0.3812], ["Ga", 0.8333, 0.6667, 0.3812], ["Ga", 0.8333, 0.1667, 0.3812], ["N", 0.1667, 0.6667, 0.3674], ["N", 0.3333, 1.0, 0.3674], ["N", 0.1667, 0.1667, 0.3674], ["N", 0.3333, 0.5, 0.3674], ["N", 0.5, 0.8333, 0.3674], ["N", 0.5, 0.3333, 0.3674], ["N", 0.6667, 0.6667, 0.3674], ["N", 0.8333, 1.0, 0.3674], ["N", 0.6667, 0.1667, 0.3674], ["N", 0.8333, 0.5, 0.3674], ["N", 0.0, 0.8333, 0.3674], ["N", 1.0, 0.3333, 0.3674], ["H", 0.3333, 1.0, 0.3454], ["H", 0.1667, 0.1667, 0.3454], ["H", 0.3333, 0.5, 0.3454], ["H", 0.5, 0.8333, 0.3454], ["H", 0.6667, 0.6667, 0.3454], ["H", 0.6667, 0.1667, 0.3454], ["H", 0.8333, 0.5, 0.3454], ["H", 0.0, 0.8333, 0.3454], ["H", 1.0, 0.3333, 0.3454], ["Ga", 0.9993, 0.495, 0.0001], ["Ga", 0.1667, 0.8325, 0.0014], ["Ga", 0.0055, 0.9982, 0.9996], ["Ga", 0.1664, 0.3271, 0.9994], ["Ga", 0.3317, 0.6589, 0.0014], ["Ga", 0.3364, 0.1647, 0.0], ["Ga", 0.4975, 0.4973, 0.0007], ["Ga", 0.6697, 0.8338, 0.9981], ["Ga", 0.498, 0.9927, 0.0009], ["Ga", 0.6694, 0.3288, 0.0007], ["Ga", 0.8318, 0.662, 0.0], ["Ga", 0.8353, 0.1644, 0.9992], ["N", 0.1654, 0.6633, 0.0134], ["N", 0.3345, 0.998, 0.0147], ["N", 0.174, 0.1683, 0.0147], ["N", 0.33, 0.4923, 0.0147], ["N", 0.5001, 0.828, 0.0137], ["N", 0.5037, 0.3316, 0.0131], ["N", 0.666, 0.6654, 0.0131], ["N", 0.836, 0.9995, 0.013], ["N", 0.6678, 0.1608, 0.0137], ["N", 0.833, 0.4953, 0.0142], ["N", 0.9973, 0.8281, 0.0144], ["N", 0.0015, 0.3301, 0.0135], ["Ga", 0.1663, 0.6662, 0.0559], ["Ga", 0.3335, 0.0001, 0.0564], ["Ga", 0.1679, 0.1674, 0.0561], ["Ga", 0.3323, 0.4982, 0.0564], ["Ga", 0.5006, 0.8328, 0.0558], ["Ga", 0.5002, 0.3329, 0.0558], ["Ga", 0.6669, 0.6672, 0.0555], ["Ga", 0.8337, 1.0, 0.0553], ["Ga", 0.6673, 0.1658, 0.056], ["Ga", 0.8334, 0.4998, 0.0561], ["Ga", 0.9992, 0.8329, 0.0561], ["Ga", 0.0005, 0.3328, 0.0558], ["N", 0.0, 0.5, 0.0698], ["N", 0.1667, 0.8333, 0.0698], ["N", 0.0, 0.0, 0.0698], ["N", 0.1667, 0.3333, 0.0698], ["N", 0.3333, 0.6667, 0.0698], ["N", 0.3333, 0.1667, 0.0698], ["N", 0.5, 0.5, 0.0698], ["N", 0.6667, 0.8333, 0.0698], ["N", 0.5, 0.0, 0.0698], ["N", 0.6667, 0.3333, 0.0698], ["N", 0.8333, 0.6667, 0.0698], ["N", 0.8333, 0.1667, 0.0698], ["Ga", 0.0, 0.5, 0.1121], ["Ga", 0.1667, 0.8333, 0.1121], ["Ga", 0.0, 0.0, 0.1121], ["Ga", 0.1667, 0.3333, 0.1121], ["Ga", 0.3333, 0.6667, 0.1121], ["Ga", 0.3333, 0.1667, 0.1121], ["Ga", 0.5, 0.5, 0.1121], ["Ga", 0.6667, 0.8333, 0.1121], ["Ga", 0.5, 0.0, 0.1121], ["Ga", 0.6667, 0.3333, 0.1121], ["Ga", 0.8333, 0.6667, 0.1121], ["Ga", 0.8333, 0.1667, 0.1121], ["N", 0.1667, 0.6667, 0.1259], ["N", 0.3333, 1.0, 0.1259], ["N", 0.1667, 0.1667, 0.1259], ["N", 0.3333, 0.5, 0.1259], ["N", 0.5, 0.8333, 0.1259], ["N", 0.5, 0.3333, 0.1259], ["N", 0.6667, 0.6667, 0.1259], ["N", 0.8333, 1.0, 0.1259], ["N", 0.6667, 0.1667, 0.1259], ["N", 0.8333, 0.5, 0.1259], ["N", 0.0, 0.8333, 0.1259], ["N", 1.0, 0.3333, 0.1259], ["Ga", 0.1667, 0.6667, 0.1681], ["Ga", 0.3333, 1.0, 0.1681], ["Ga", 0.1667, 0.1667, 0.1681], ["Ga", 0.3333, 0.5, 0.1681], ["Ga", 0.5, 0.8333, 0.1681], ["Ga", 0.5, 0.3333, 0.1681], ["Ga", 0.6667, 0.6667, 0.1681], ["Ga", 0.8333, 1.0, 0.1681], ["Ga", 0.6667, 0.1667, 0.1681], ["Ga", 0.8333, 0.5, 0.1681], ["Ga", 0.0, 0.8333, 0.1681], ["Ga", 1.0, 0.3333, 0.1681], ["N", 0.0, 0.5, 0.1819], ["N", 0.1667, 0.8333, 0.1819], ["N", 0.0, 0.0, 0.1819], ["N", 0.1667, 0.3333, 0.1819], ["N", 0.3333, 0.6667, 0.1819], ["N", 0.3333, 0.1667, 0.1819], ["N", 0.5, 0.5, 0.1819], ["N", 0.6667, 0.8333, 0.1819], ["N", 0.5, 0.0, 0.1819], ["N", 0.6667, 0.3333, 0.1819], ["N", 0.8333, 0.6667, 0.1819], ["N", 0.8333, 0.1667, 0.1819], ["Ga", 0.0, 0.5, 0.2241], ["Ga", 0.1667, 0.8333, 0.2241], ["Ga", 0.0, 0.0, 0.2241], ["Ga", 0.1667, 0.3333, 0.2241], ["Ga", 0.3333, 0.6667, 0.2241], ["Ga", 0.3333, 0.1667, 0.2241], ["Ga", 0.5, 0.5, 0.2241], ["Ga", 0.6667, 0.8333, 0.2241], ["Ga", 0.5, 0.0, 0.2241], ["Ga", 0.6667, 0.3333, 0.2241], ["Ga", 0.8333, 0.6667, 0.2241], ["Ga", 0.8333, 0.1667, 0.2241], ["N", 0.1667, 0.6667, 0.2379], ["N", 0.3333, 1.0, 0.2379], ["N", 0.1667, 0.1667, 0.2379], ["N", 0.3333, 0.5, 0.2379], ["N", 0.5, 0.8333, 0.2379], ["N", 0.5, 0.3333, 0.2379], ["N", 0.6667, 0.6667, 0.2379], ["N", 0.8333, 1.0, 0.2379], ["N", 0.6667, 0.1667, 0.2379], ["N", 0.8333, 0.5, 0.2379], ["N", 0.0, 0.8333, 0.2379], ["N", 1.0, 0.3333, 0.2379], ["H", 0.3333, 1.0, 0.2599], ["H", 0.1667, 0.1667, 0.2599], ["H", 0.3333, 0.5, 0.2599], ["H", 0.5, 0.8333, 0.2599], ["H", 0.6667, 0.6667, 0.2599], ["H", 0.6667, 0.1667, 0.2599], ["H", 0.8333, 0.5, 0.2599], ["H", 0.0, 0.8333, 0.2599], ["H", 1.0, 0.3333, 0.2599], ["O", 0.5086, 0.1863, 0.6924], ["Sc", 0.6598, 0.1651, 0.671], ["Al", 0.674, 0.654, 0.6574], ["O", 0.2911, 0.6988, 0.6485], ["Al", 0.1289, 0.6723, 0.6612], ["Al", 0.3218, 0.4847, 0.9448], ["O", 0.3635, 0.3715, 0.696], ["N", 0.8445, 0.5847, 0.8532], ["O", 0.7052, 0.5869, 0.6902], ["Al", 0.7477, 0.8996, 0.9237], ["Sc", 0.0758, 0.0557, 0.8809], ["O", 0.0744, 0.1347, 0.7939], ["O", 0.5512, 0.5238, 0.8552], ["O", 0.3533, 0.215, 0.6434], ["O", 0.9732, 0.4834, 0.9602], ["O", 0.8663, 0.2549, 0.8257], ["O", 0.3952, 0.3918, 0.7957], ["Sc", 0.8409, 0.0039, 0.6676], ["O", 0.6635, 0.8464, 0.9588], ["Al", 0.5404, 0.0019, 0.8865], ["Al", 0.0034, 0.156, 0.9453], ["O", 0.2991, 0.1457, 0.8142], ["Sc", 0.0925, 0.9557, 0.8038], ["Al", 0.0709, 0.9252, 0.6673], ["O", 0.3561, 0.1419, 0.9594], ["O", 0.5059, 0.377, 0.747], ["N", 0.9996, 0.5021, 0.6459], ["Sc", 0.739, 0.8249, 0.7821], ["Sc", 0.8064, 0.0265, 0.8465], ["O", 0.6713, 0.4585, 0.8], ["Sc", 0.2061, 0.363, 0.7267], ["O", 0.5509, 0.6704, 0.7966], ["O", 0.4037, 0.1041, 0.7557], ["N", 0.0453, 0.0323, 0.9612], ["Al", 0.5066, 0.5279, 0.7719], ["N", 0.6192, 0.0225, 0.8505], ["Sc", 0.0192, 0.5116, 0.7263], ["O", 0.3317, 0.6335, 0.9624], ["O", 0.8681, 0.1965, 0.9576], ["O", 0.5565, 0.1447, 0.9093], ["Al", 0.3818, 0.0992, 0.6657], ["O", 0.8485, 0.172, 0.6453], ["Sc", 0.032, 0.3534, 0.6672], ["Sc", 0.539, 0.5438, 0.7174], ["Al", 0.1815, 0.0049, 0.9468], ["O", 0.2777, 0.2063, 0.8723], ["O", 0.1929, 0.9894, 0.9097], ["Al", 0.0378, 0.3412, 0.8472], ["O", 0.4894, 0.9884, 0.9606], ["O", 0.5047, 0.5162, 0.6445], ["N", 0.8852, 0.7752, 0.8017], ["O", 0.7838, 0.9957, 0.8049], ["O", 0.6896, 0.3323, 0.6445], ["O", 0.4751, 0.4902, 0.9611], ["O", 0.8206, 0.6354, 0.9604], ["Sc", 0.4865, 0.2633, 0.7845], ["Sc", 0.9173, 0.1651, 0.7843], ["O", 0.0052, 0.1717, 0.8602], ["Al", 0.2332, 0.2687, 0.809], ["O", 0.1907, 0.696, 0.7409], ["O", 0.9267, 0.8831, 0.6921], ["O", 0.1587, 0.8438, 0.9617], ["O", 0.1952, 0.1844, 0.7377], ["Al", 0.6753, 0.188, 0.8309], ["Al", 0.9605, 0.5548, 0.8771], ["O", 0.6976, 0.8182, 0.6457], ["N", 0.7034, 0.033, 0.6942], ["O", 0.3914, 0.8044, 0.8065], ["Al", 0.8851, 0.7619, 0.8428], ["Sc", 0.0079, 0.6696, 0.9411], ["N", 0.0329, 0.7057, 0.9008], ["Sc", 0.4204, 0.9514, 0.7766], ["O", 0.9187, 0.0483, 0.9142], ["Al", 0.267, 0.6024, 0.8853], ["O", 0.8108, 0.6406, 0.6411], ["Al", 0.6465, 0.906, 0.7237], ["N", 0.3606, 0.5237, 0.9067], ["Al", 0.6519, 0.3175, 0.8925], ["Al", 0.3503, 0.3638, 0.6586], ["O", 0.0038, 0.6459, 0.6937], ["Al", 0.6705, 0.4707, 0.8396], ["Sc", 0.8646, 0.7057, 0.7203], ["O", 0.012, 0.0087, 0.6435], ["O", 0.1635, 0.3284, 0.9572], ["Sc", 0.4163, 0.3999, 0.8844], ["N", 0.823, 0.0052, 0.7465], ["O", 0.7127, 0.7309, 0.9117], ["O", 0.5626, 0.1358, 0.8003], ["O", 0.7779, 0.835, 0.8558], ["N", 0.0855, 0.4926, 0.8703], ["O", 0.0022, 0.1804, 0.6964], ["N", 0.5978, 0.8929, 0.9049], ["Al", 0.5105, 0.1454, 0.9459], ["O", 0.9285, 0.6016, 0.7561], ["O", 0.5574, 0.7347, 0.7075], ["Sc", 0.6507, 0.5694, 0.9357], ["O", 0.5695, 0.4007, 0.9094], ["Sc", 0.8288, 0.4944, 0.6674], ["O", 0.2, 0.8721, 0.7865], ["O", 0.1592, 0.4917, 0.701], ["O", 0.854, 0.3467, 0.6963], ["O", 0.0302, 0.8649, 0.7427], ["Sc", 0.3797, 0.1245, 0.8515], ["Sc", 0.0148, 0.0256, 0.7271], ["N", 0.4051, 0.6915, 0.8562], ["O", 0.1244, 0.8225, 0.646], ["Sc", 0.4571, 0.8106, 0.938], ["O", 0.8219, 0.3861, 0.9077], ["N", 0.3576, 0.9393, 0.8675], ["O", 0.669, 0.2912, 0.9602], ["N", 0.6997, 0.6475, 0.7518], ["O", 0.4792, 0.0386, 0.6458], ["O", 0.1944, 0.3527, 0.6449], ["O", 0.5009, 0.8789, 0.7455], ["O", 0.1862, 0.3893, 0.8235], ["Sc", 0.5894, 0.7178, 0.8756], ["Al", 0.8002, 0.6079, 0.7805], ["Sc", 0.3786, 0.1996, 0.7228], ["Sc", 0.3638, 0.6889, 0.726], ["Al", 0.4351, 0.8622, 0.8422], ["Al", 0.212, 0.8453, 0.8943], ["O", 0.2928, 0.7494, 0.9103], ["O", 0.0556, 0.9249, 0.8483], ["Sc", 0.8549, 0.1843, 0.7204], ["Sc", 0.3673, 0.6069, 0.8162], ["Al", 0.0989, 0.7661, 0.7586], ["O", 0.2276, 0.0275, 0.6867], ["Al", 0.837, 0.3344, 0.9433], ["N", 0.3728, 0.5331, 0.7458], ["N", 0.6036, 0.2849, 0.8537], ["O", 0.9975, 0.3287, 0.7496]]}, "definitions": "The barrier for holes is the channel's valence edge less the insulator's, and that for electrons is the insulator's conduction edge less the channel's. By our own rule, the glass's valence edge passes over one filled level for every 20 anions, which in oxides usually puts it 0.2 to 0.7 eV under the highest, and with nitrogen can put it further. Its conduction edge passes over up to as many empty levels that are spread over fewer than ten atoms.", "run_times": ["r²SCAN and HSE06 on the channel's crystal (4 atoms): 11 s on 16 vCPUs (Intel Xeon).", "melt, quench and vibrations of the glass with PET-MAD, 6 runs (118 atoms): 1,931 to 2,620 s each on 4 vCPUs (AMD EPYC).", "r²SCAN relaxation of the glass in the DFT code, 6 runs (118 atoms): 122 to 388 s each on 16 vCPUs (AMD EPYC).", "levels of the glass in the DFT code, once with HSE06 and twice with dielectric-dependent PBE0, 6 runs (118 atoms): 204 to 395 s each on 16 vCPUs (AMD EPYC, Intel Xeon).", "melt and quench of the insulator on the channel with PET-MAD, 10 runs (299 atoms): 754 to 1,615 s each on 16 vCPUs (AMD EPYC, Intel Xeon).", "r²SCAN relaxation of the stack in the DFT code, 10 runs (389 atoms): 342 to 970 s each on 16 vCPUs (Intel Xeon)."]}